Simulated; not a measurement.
{"fragment": "Ru(acac)3", "formula": "RuC15H21O6", "covered_by": "NH*, 6 in the cell, or 3.8 a nm²", "abbreviations": {"acac": "acetylacetonate, C5H7O2"}, "face": "Ru(0001)", "about": "Part of a network of reactions for the thermal atomic layer deposition of Ru on itself. The slab was cut from the crystal at rev-vdW-DF2's lattice (a = 2.711, c = 4.276 Å), and is 6.4 Å thick, with its lowest 50% of atoms held. In rev-vdW-DF2's tests of this slab with Cl, CO and an adatom, a finer k-mesh than the energies' moved an energy of adsorption by up to 0.01 eV (0.5%), a wider cell (where the site was the same) by 0.01 eV (0.6%), and more held layers by 0.07 eV (3.3%), where the percentages are of those energies' mean size.", "method": "Plane-wave PAW DFT in our DFT code. rev-vdW-DF2 made the structures and vibrations, from starts that learned potentials proposed, and r²SCAN+rVV10, optB88-vdW and RPBE are single points on those structures. optB88-vdW is close kin to rev-vdW-DF2, so their agreement shows little. RPBE has no dispersion, so it binds large fragments too weakly, to the slab and to each other. A star marks what is adsorbed. Energies are electronic, with no zero-point energy unless they say so. PET-MAD ran with D3 dispersion. The slab is Ru100, with its lowest 50 atoms held, in a cell of 1.59 nm² by 30 Å, with a dipole correction. Its k-mesh is 2×2 shifted for structures and 3×3 shifted for energies, which are extrapolated from a Gaussian smearing of 0.2 eV. Each energy had a search for lower electronic states. rev-vdW-DF2's also tested for a magnet, and the other methods have spin only where it found one. In a bond or a structure the slab's atoms are marked (s) and the layer's (l), and z is from the slab's highest atom under the layer alone. Atoms count as bonded within 1.22 times the sum of their covalent radii plus 0.1 Å, and hollows of different stacking aren't told apart. Wavenumbers are with the slab held still, so by the reduced mass the stretch of a bond to one of its atoms is too low, by up to about half where that atom is much the lighter. The layer is held still too, so the stretch of a heavy atom's bond to one of its light atoms can be several times too low. The layer's copies are spectators, and whatever the equation names is added to them. Every structure has that same count, which stay whole on the slab but are arranged anew, and its energy is taken against the layer alone, as its own search arranged it, which needn't be the lowest way. What is added can squeeze the spectators into the rest of a small cell, which can cost more than on a wide face at this coverage. Only a metal atom that is added, bare or in a complex, may bond to spectators, and not if one of its ligands is their like. Any other bond to one counts as another species, and so as another step. Whether such a layer would form, or last at a process's temperature, isn't tested here.", "the_layer_alone_in_rev-vdW-DF2": {"copies_by_their_bonds": {"N to 3 Ru": 6}}, "known_errors": ["Against 9 binding energies of H, O and small molecules on Ru, Rh and Ir, derived from measurements, the mean absolute error was 0.33 eV (29% of the mean size) in rev-vdW-DF2, 0.49 (43%) in r²SCAN+rVV10, 0.33 (29%) in optB88-vdW and 0.29 (25%) in RPBE. In rev-vdW-DF2, all of them were too strong. RPBE's error is mostly that of NH₃ and two alkanes, which it binds too weakly or not at all. In rev-vdW-DF2, 7 differences between them of over 0.2 eV (0.61 on average) were 25% off, and 100% had the right sign. So rev-vdW-DF2 missed our pass mark (0.2 eV and 25%, with differences under 50% off and 85% right in sign). Trends between faces are barely tested. No measured case had a halogen, a precursor or a large ligand, or was on Mo or a compound.", "In all 26 whole reactions that were checked against tabulated enthalpies (of metal halides, carbonyls and RuO₄), all four methods put the way from the gaseous precursor to the film too far uphill, by a mean 1.6 to 1.9 eV a molecule (47% to 57% of the mean size). Their spread doesn't show this error, and how it's shared among the steps is unknown.", "That check is of clean faces. Among spectators only two values were checked, water's binding among O on Ru and CO's barrier to burning among O on Rh (with 0.44 of a layer, against the measured 0.5), and the mean absolute error was 0.18 eV (20% of the mean size) in rev-vdW-DF2, 0.33 (37%) in r²SCAN+rVV10, 0.18 (21%) in optB88-vdW and 0.27 (30%) in RPBE. These are too few for a pass.", "A lower arrangement may exist. A fragment that is no step's reactant has seldom had such a start.", "Of 161 random states and tops on covered faces, a search twice as long from another seed found one lower by over 0.1 eV for 29 (18%), by 1.12 eV at most, and only a higher one for 25. It found one for 1 of the 2 that had none.", "In 14 random cases with no spin in the narrower cells, VASP's r²SCAN+rVV10 gave the saddles' heights over their two ends within 0.008 eV of this program's on average (1.0% of their mean size), and 0.04 eV at worst."], "search": "The learned potential PET-MAD relaxed 56 starts, and then 48 changes to the lowest. The starts brought the free molecule down onto the layer or into a hole in it, or took its poses from the clean face, so a lower form may lie behind a barrier. Another learned potential relaxed the lowest again. DFT relaxed 5 of the proposed structures.", "reaction": "Ru(acac)3(g) → Ru(acac)3*", "its_energy_eV": {"covered": {"rev-vdW-DF2": -2.22, "r²SCAN+rVV10": -2.74, "optB88-vdW": -2.24, "RPBE": 2.2, "range": "4.94 eV, 210% of their mean size (0.52 eV without RPBE)", "signs": "differ, but only by RPBE's"}, "clean": {"rev-vdW-DF2": -3.3, "r²SCAN+rVV10": -3.88, "optB88-vdW": -3.23, "RPBE": 1.01}}, "rise_from_the_clean_face_eV": {"rev-vdW-DF2": 1.08, "r²SCAN+rVV10": 1.14, "optB88-vdW": 0.99, "RPBE": 1.19, "range": "0.20 eV, 18% of their mean size (0.15 eV without RPBE)", "signs": "agree"}, "in_rev-vdW-DF2": {"bonded": "Ru to 1 Ru; C to 1 Ru (×5); O to 1 Ru (×2); O to 2 Ru", "bonded_on_the_clean_face": "Ru to 1 Ru; C to 1 Ru (×5); O to 1 Ru (×3)", "bonds_to_the_slab_Å": {"Ru1–Ru(s)": [3.12], "C6–Ru(s)": [2.47], "O7–Ru(s)": [2.1], "C8–Ru(s)": [2.22], "C10–Ru(s)": [2.43], "O15–Ru(s)": [2.12], "C34–Ru(s)": [2.14], "O35–Ru(s)": [2.08, 2.34], "C36–Ru(s)": [2.29]}, "own_bonds_Å": {"C2–C6": 1.51, "Ru1–O7": 2.1, "C6–O7": 1.35, "C6–C8": 1.45, "C8–C10": 1.43, "C10–C11": 1.51, "Ru1–O15": 2.06, "C10–O15": 1.37, "C16–C20": 1.51, "Ru1–O21": 2.02, "C20–O21": 1.28, "C20–C22": 1.41, "C22–C24": 1.4, "C24–C25": 1.51, "Ru1–O29": 2.01, "C24–O29": 1.29, "C30–C34": 1.52, "Ru1–O35": 2.09, "C34–O35": 1.45, "C34–C36": 1.5, "C36–C38": 1.44, "C38–C39": 1.51, "Ru1–O43": 2.04, "C38–O43": 1.27}, "bader_charge_e": -1.26, "bader_charges_e": {"Ru1": 1.42, "C2": 0.01, "C6": 0.52, "O7": -1.04, "C8": -0.1, "C10": 0.47, "C11": 0.01, "O15": -1.04, "C16": 0.02, "C20": 0.73, "O21": -1.07, "C22": -0.06, "C24": 0.72, "C25": 0.02, "O29": -1.07, "C30": 0.03, "C34": 0.3, "O35": -0.97, "C36": -0.15, "C38": 0.76, "C39": 0.01, "O43": -1.09}, "work_function_eV": {"the_layer_alone": 4.18, "with_it": 3.4}, "wavenumbers_cm-1": "36 50 54 64 72 75 92 99 105 108 131 141 156 160 173 182 186 190 210 221 224 233 238 244 249 253 262 270 279 280 302 307 318 332 370 389 422 424 428 446 449 465 494 530 541 543 555 585 602 611 632 641 670 676 736 755 763 784 839 841 892 926 930 934 947 976 992 992 999 1000 1004 1009 1013 1015 1016 1056 1084 1146 1170 1172 1182 1258 1260 1262 1329 1330 1332 1345 1345 1347 1348 1384 1397 1402 1406 1406 1411 1416 1417 1418 1419 1422 1427 1442 1450 1467 1508 1513 2836 2896 2903 2906 2912 2934 2945 2960 2964 2974 2989 2996 2999 3003 3025 3025 3034 3045 3046 3047 3105", "to_the_nearest_spectators_Å": ["H41–H(l) 2.21", "H31–H(l) 2.40", "O21–H(l) 2.61"], "structure_Å": "Ru1 0.00 0.00 2.79; C2 0.96 -4.00 2.81; H3 1.00 -3.77 3.89; H4 1.74 -4.74 2.57; H5 -0.02 -4.44 2.58; C6 1.16 -2.69 2.07; O7 0.05 -1.93 1.97; C8 2.49 -2.12 2.15; H9 3.25 -2.77 2.59; C10 2.83 -0.74 2.07; C11 4.08 -0.25 2.76; H12 4.82 -1.06 2.85; H13 3.78 0.10 3.77; H14 4.55 0.61 2.25; O15 1.88 0.25 1.98; C16 1.26 3.22 5.33; H17 0.34 3.82 5.24; H18 2.02 3.67 4.67; H19 1.63 3.26 6.36; C20 0.99 1.80 4.89; O21 0.32 1.71 3.80; C22 1.47 0.72 5.65; H23 1.99 0.97 6.58; C24 1.34 -0.63 5.33; C25 1.88 -1.69 6.26; H26 1.07 -2.37 6.56; H27 2.33 -1.25 7.16; H28 2.64 -2.29 5.73; O29 0.80 -1.10 4.26; C30 -2.20 3.09 2.95; H31 -1.39 3.82 2.76; H32 -2.04 2.64 3.94; H33 -3.16 3.63 2.95; C34 -2.23 2.02 1.87; O35 -0.92 1.48 1.63; C36 -3.26 0.95 2.09; H37 -4.26 1.37 2.26; C38 -3.00 -0.12 3.02; C39 -4.16 -0.94 3.54; H40 -4.32 -1.81 2.88; H41 -5.09 -0.35 3.55; H42 -3.93 -1.30 4.55; O43 -1.86 -0.47 3.48; Ru(s) -1.08 0.35 -0.12; Ru(s) 0.24 -2.02 -0.11; Ru(s) 2.98 -1.99 -0.01; Ru(s) 1.64 0.33 -0.13; Ru(s) -2.49 2.67 -0.15; Ru(s) 0.19 2.67 -0.05; Ru(s) -3.76 0.35 -0.06; H(l) -6.58 -1.25 2.19; H(l) -2.48 5.88 2.21; H(l) 1.56 3.31 2.15"}, "run_times": ["a search for a fragment's layers with the learned potential PET-MAD (162 atoms): 2,599 s on 16 vCPUs (AMD EPYC).", "anneals by molecular dynamics, and relaxations with a learned potential, and not DFT (112 atoms): 93 s on one shared H100.", "relaxations with a learned potential, and not DFT, 2 runs (112 to 155 atoms): 1 to 2 s each on one shared H100.", "rev-vdW-DF2 relaxation of a slab in our DFT code, 9 runs (112 to 155 atoms): 84 to 2,848 s each on 16 vCPUs (AMD EPYC, Intel Xeon).", "rev-vdW-DF2 single point on a slab in our DFT code, with a search for lower electronic states, 3 runs (112 atoms): 104 to 1,368 s each on 16 vCPUs (AMD EPYC).", "a search for a fragment's poses with the learned potential PET-MAD (143 atoms): 813 s on 16 vCPUs (AMD EPYC).", "a search for a fragment's poses among spectators with the learned potential PET-MAD (155 atoms): 750 s on 16 vCPUs (AMD EPYC).", "r²SCAN+rVV10 single point on a slab in our DFT code, with a search for lower electronic states, 2 runs (112 to 155 atoms): 636 to 1,153 s each on 16 vCPUs (AMD EPYC).", "optB88-vdW single point on a slab in our DFT code, with a search for lower electronic states, 2 runs (112 to 155 atoms): 145 to 161 s each on 16 vCPUs (AMD EPYC).", "RPBE single point on a slab in our DFT code, with a search for lower electronic states, 2 runs (112 to 155 atoms): 116 to 285 s each on 16 vCPUs (AMD EPYC, Intel Xeon).", "a run of our DFT code that needed more memory (155 atoms): 353 s on 16 vCPUs (Intel Xeon).", "rev-vdW-DF2 single point on a slab in our DFT code, with a search for lower electronic states (155 atoms): 948 s on 32 vCPUs (Intel Xeon).", "rev-vdW-DF2 force constants of an adsorbate by finite differences in our DFT code, 8 runs (155 atoms): 1,349 to 5,684 s each on 16 vCPUs (AMD EPYC, Intel Xeon)."]}